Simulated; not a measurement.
{"formula": "MgGa12Al6", "space_group": "R-3", "property": "relaxed structure and formation energy", "method": {"name": "r²SCAN", "program": "dft", "known_error": "On alloys and other crystals with few anions or none in our tests, it missed measured formation enthalpies by 0.05 eV per atom and volumes by 1.5% on average. Its competing phases and elements may have used any of our builds. Put on one zero, their energies agreed within 0.13 meV per atom in nine of ten, but about one magnetic run in fifty ended in another state."}, "notes": ["A learned potential took the relaxation's first steps, and DFT finished it. No distortion of lower symmetry was looked for, except any that an order of spins or orbitals brings, so the crystal may be unstable against one.", "The hull is built from a list of measured and predicted phases of these elements, in the same method. Most of those were relaxed by a learned potential and then loosely by DFT, which in a few left the potential's cell as it was.", "The states at the Fermi level are averaged over about 0.1 eV.", "A label such as Ga1 counts that element's sites, in the structure's order.", "The formation energy is relative to hcp Mg, α-Ga and fcc Al.", "Our list of phases has no other structure of this formula, so none was compared."], "values": {"formation_energy_eV_per_atom": 0.081, "energy_above_hull_meV_per_atom": 106, "cohesive_energy_eV_per_atom": 2.94, "band_gap_eV": 0.0, "states_at_fermi_level_per_eV_per_atom": 0.37, "unenhanced_sommerfeld_coefficient_mJ_per_K2_per_mol_of_atoms": 0.87, "density_g_per_cm3": 5.24, "volume_Å3_per_atom": 17.05, "magnetic_order": "none", "dimensions_of_bonding": 3, "is_polar": false, "nearest_neighbours_Å": {"Ga–Ga": 2.83, "Ga–Al": 2.84, "Mg–Ga": 2.93}, "neighbours": {"Mg": "12 Ga (6 at 2.93 and 6 at 2.94 Å) [cuboctahedron]", "Ga1": "7 Ga at 2.83 to 2.98 Å, 4 Al at 2.84 to 2.92 Å and 1 Mg at 2.93 Å [cuboctahedron]", "Ga2": "6 Ga at 2.83 to 2.98 Å, 5 Al at 2.84 to 2.88 Å and 1 Mg at 2.94 Å [cuboctahedron]", "Al": "9 Ga at 2.84 to 2.92 Å and 3 Al (2 at 2.89 and 1 at 2.93 Å) [cuboctahedron]"}, "lowest_mixture_of_other_formulas": [{"formula": "Ga", "share_of_atoms": 0.5}, {"formula": "Al", "share_of_atoms": 0.316}, {"formula": "Mg2Ga5", "space_group": "I4/mmm", "share_of_atoms": 0.184, "formation_energy_eV_per_atom": -0.137, "structure_is_from": "the Materials Project"}], "energy_above_that_mixture_meV_per_atom": 106}, "structure": {"cell": {"a": 12.589, "c": 7.082}, "sites": [["Mg", "3a", 0, 0, 0], ["Ga", "18f", 0.0134, 0.1413, 0.6636], ["Ga", "18f", 0.0652, 0.5611, 0.6697], ["Al", "18f", 0.0332, 0.2788, 0.3285]], "relaxed_in": "r²SCAN", "before_relaxation": {"source": "a calculated one from the Alexandria database", "space_group": "R-3", "cell": {"a": 12.852, "c": 7.156}, "sites": [["Mg", "3a", 0, 0, 0], ["Ga", "18f", 0.0096, 0.1399, 0.6622], ["Ga", "18f", 0.0645, 0.5603, 0.6669], ["Al", "18f", 0.0353, 0.2811, 0.3285]]}}, "notes_on_the_results": {"notes": ["No moments survive from a start with parallel spins."]}, "run_times": {"relaxation_and_ground_state": ["The learned potential PET-MAD, first guess at the structure, which DFT may not use (19 atoms): 19 s on 4 vCPUs (AMD EPYC).", "r²SCAN single point, 2 runs (19 atoms): 9 s (5×5×5 k-mesh, light settings) and 16 s (32 k-points, spin-polarised) on 4 vCPUs (AMD EPYC).", "r²SCAN single point, 2 runs (19 atoms): 9 s (5×5×5 k-mesh, spin-polarised, light settings) and 16 s (7×7×7 k-mesh) on 16 vCPUs (Intel Xeon).", "r²SCAN relaxation, 2 runs (19 atoms, 5 steps): 13 s (135 k-points) and 24 s (7×7×7 k-mesh) on 16 vCPUs.", "r²SCAN single point with band energies (19 atoms, 175 k-points, bands at 146 k-points): 28 s on 16 vCPUs (Intel Xeon).", "Together these used 27 vCPU-minutes."]}}